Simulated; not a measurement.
{"step": "Ge–O + H₂ → Ge–H + H–O", "site": "one of the stack's own Ge–O bonds", "place": "0.1 Å into the amorphous Al₂O₃ from interface 1, the upper (001) face of Ge under Al₂O₃", "stack": "Al₂O₃ on Ge(001)", "series": ["the step X–Y + H₂ → X–H + H–Y (X and Y are the bond's own atoms), at the bonds of one interface in a stack of Al₂O₃ on Ge(001), at interface 1, the upper (001) face of Ge under Al₂O₃"], "model": "The clean cell has 242 atoms and is 11.4 × 11.4 Å in the plane. It repeats 17 Å of Ge and 13 Å of amorphous Al₂O₃, with no vacuum. The cell is a periodic stack of 17 Å of Ge(001), at its own r²SCAN lattice in the plane, and 13 Å of amorphous Al₂O₃, of about 3.1 g/cm³. The channel's two faces have 25 Ge–O and 4 Ge–H bonds, and 2 Ge–Ge between their own atoms. The film has just enough oxygen to close every shell. The learned potentials NEP89 and PET-MAD melted the film and cooled it over about 140 ps, with restraints that kept the faces' chosen bonds, the layers and a small dipole, and kept it from crystallising. It was chosen from several such quenches for a clean gap and a weak field in the channel, in r²SCAN. r²SCAN made and undid 12 defects in it, to let it settle, and relaxed its atoms and its period. A real interface has many local structures, and this is only one model. ", "method": "Plane-wave PAW DFT in our DFT code, with waves that fade out about a cutoff of 510 eV and end at 561, the one k-point (¼, ¼, ¼) and 0.01 eV of Gaussian smearing. A model of springs sketched routes for this step, with its possible partners and the sides from which they meet. A learned potential followed those, and proposed 2 routes. The meta-GGA r²SCAN took a single point at each one's top, and relaxed the ends of each, with all atoms free in a fixed lattice. It ran a climbing-image nudged elastic band of five inner images on 1 of them. The screened hybrid HSE06 then relaxed that route's ends and band again. The values in the double range-separated hybrid HISS are single points on HSE06's structures. The values in r²SCAN+rVV10 and the GGA RPBE are single points on r²SCAN's structures. The periodic images of each stage's fitted dipole are removed by this study's own model of layered dielectrics. Every functional's start, top and end were solved with a search for lower electronic states. This is one step at one site of one model, and another mechanism can be lower. The energies have no vibrations, tunnelling or temperature.", "known_errors": "Against 10 measured activation energies of H₂'s reaction with dangling bonds and of the H's loss, with zero-point terms, HSE06 was 0.35 eV off on average (16% of their size). That missed our marks, but beat predicting no change between like cases. The others' mean misses were: HISS 0.36 eV (17%), r²SCAN 0.39 eV (18%). At the Si and Ge of a channel, its barriers counted from H₂ in the gas were on average 0.33 eV too low (21%), and its energies to free an H atom 0.48 eV too high (18%). Some of the measured barriers count from H₂ dissolved in the oxide, which could move that first error by 0.1 eV (6%) either way. Those are all in Si, SiGe, SiC or SiO₂, and no other material's, passivant's or step's energy was checked. In 162 cases drawn at random, a wider search from another seed found a top over 0.1 eV lower in r²SCAN for 11, by up to 1.05 eV (65% of its barrier). In 124 cases, VASP's r²SCAN barrier on the same structures differed by 0.01 eV on average (0.9%).", "conventions": "The reaction energy is the end's less the start's. Each is this route's own local minimum, with the reactants or the products side by side, and their lowest form can lie well under it. Atoms keep their numbers in the clean stack, but for added ones and the site's own H, which follow those, and z runs across the layers. Each near atom is given in one periodic image, so a bond may cross the cell's edge. An IAO charge is an atom's charge in our DFT code's intrinsic atomic orbitals.", "bonds_in_HSE06": {"broken": ["Ge89–O97", "O101–Al237", "H243–H244"], "formed": ["Ge89–H243", "O97–H244"]}, "barrier_eV": {"HSE06": 0.66, "HISS": 0.56, "r²SCAN": 0.75, "r²SCAN+rVV10": 0.78, "RPBE": 1.02}, "reverse_barrier_eV": {"HSE06": 0.64, "HISS": 0.71, "r²SCAN": 0.57, "r²SCAN+rVV10": 0.56, "RPBE": 0.45}, "reaction_energy_eV": {"HSE06": 0.02, "HISS": -0.16, "r²SCAN": 0.19, "r²SCAN+rVV10": 0.22, "RPBE": 0.57}, "eV over the neutral site alone and H₂ in the gas": {"start": {"HSE06": 0.17, "HISS": 0.11, "r²SCAN": 0.09, "r²SCAN+rVV10": -0.02, "RPBE": 0.45}, "top": {"HSE06": 0.83, "HISS": 0.67, "r²SCAN": 0.84, "r²SCAN+rVV10": 0.76, "RPBE": 1.47}, "end": {"HSE06": 0.19, "HISS": -0.04, "r²SCAN": 0.27, "r²SCAN+rVV10": 0.2, "RPBE": 1.02}}, "agreement_of_the_functionals": {"spread_of_the_barrier": "0.46 eV, or 70% of HSE06's barrier", "all_give_the_reaction_energy_one_sign": false}, "paths": {"HSE06": {"distance_along_it_angstrom": [0.0, 1.24, 2.63, 3.82, 4.84, 6.2, 7.55], "uncorrected_energy_eV": [0.0, 0.38, 0.35, 0.32, 0.39, 0.67, 0.04], "lengths_angstrom": {"Ge89–O97": [1.96, 2.71, 3.89, 4.07, 3.98, 3.57, 3.48], "Ge89–H243": [3.14, 3.26, 3.75, 3.86, 3.25, 2.07, 1.58], "O97–H244": [2.83, 2.79, 2.72, 2.14, 2.04, 1.69, 0.99], "O101–Al237": [2.01, 2.92, 3.33, 3.39, 3.4, 3.42, 3.39], "H243–H244": [0.75, 0.75, 0.75, 0.75, 0.75, 0.78, 1.32]}}, "r²SCAN": {"distance_along_it_angstrom": [0.0, 1.3, 2.54, 3.56, 4.72, 6.15, 7.5], "uncorrected_energy_eV": [0.0, 0.4, 0.37, 0.36, 0.41, 0.76, 0.2], "lengths_angstrom": {"Ge89–O97": [1.97, 2.75, 3.86, 4.04, 4.04, 3.58, 3.49], "Ge89–H243": [3.13, 3.26, 3.88, 3.7, 3.33, 2.07, 1.58], "O97–H244": [2.82, 2.78, 2.72, 2.28, 2.04, 1.68, 1.0], "O101–Al237": [2.02, 2.96, 3.31, 3.37, 3.4, 3.41, 3.37], "H243–H244": [0.75, 0.75, 0.75, 0.74, 0.75, 0.78, 1.29]}}}, "hydrogen's_vibrations_in_r²SCAN": {"moving_atoms_with_all_others_held": ["H243", "H244"], "harmonic_modes_per_cm": {"start": [224, 295, 507, 540, 582, 4285], "top": ["283i", 468, 708, 787, 942, 3626], "end": [508, 629, 915, 1128, 1940, 2940], "H₂ in the gas": [4437]}, "zero_point_energy_to_add_eV": {"barrier": {"H": 0.006, "D": 0.004}, "top_over_H₂_in_the_gas": {"H": 0.13, "D": 0.09}, "reverse_barrier": {"H": -0.095, "D": -0.067}, "reaction_energy": {"H": 0.101, "D": 0.071}}}, "rates": {"about": "Estimates as (kT/h) exp(−barrier/kT), with any zero-point term above, and with no entropy or tunnelling. They are for atoms that already lie as at that end, so the supply of a reactant isn't in them. A barrier under 0.15 eV has none, nor has a path with no top between its ends, or an end that is held or that lies over a dip. The isotope ratio is from the harmonic partition functions of the modes above. An error of 0.1 eV is a factor of 18 at 125 °C, and of 6 at 400 °C.", "forward at 125 °C": {"log10_per_second": {"HSE06": 4.5, "HISS": 5.8, "r²SCAN": 3.3, "r²SCAN+rVV10": 3.0, "RPBE": -0.1}, "spread_in_decades": 5.9, "rate_over_that_with_D_for_every_moving_H": 1.5}, "forward at 400 °C": {"log10_per_second": {"HSE06": 8.2, "HISS": 8.9, "r²SCAN": 7.5, "r²SCAN+rVV10": 7.3, "RPBE": 5.5}, "spread_in_decades": 3.4, "rate_over_that_with_D_for_every_moving_H": 1.6}, "reverse at 125 °C": {"log10_per_second": {"HSE06": 6.0, "HISS": 5.1, "r²SCAN": 6.9, "r²SCAN+rVV10": 7.0, "RPBE": 8.4}, "spread_in_decades": 3.3, "rate_over_that_with_D_for_every_moving_H": 2.2}, "reverse at 400 °C": {"log10_per_second": {"HSE06": 9.1, "HISS": 8.5, "r²SCAN": 9.6, "r²SCAN+rVV10": 9.7, "RPBE": 10.5}, "spread_in_decades": 2.0, "rate_over_that_with_D_for_every_moving_H": 1.6}}, "electrons_in_HSE06": {"gap of Ge, eV": 0.67, "start": {"iao_charges": {"H243": -0.03, "H244": 0.04, "Ge89": 0.9, "O97": -0.78}}, "top": {"iao_charges": {"H243": -0.04, "H244": 0.12, "Ge89": 0.78, "O97": -0.87}}, "end": {"iao_charges": {"H243": -0.17, "H244": 0.38, "Ge89": 0.61, "O97": -0.74}}}, "ends_in_HSE06": {"start": [{"atom": "H243", "bonds_angstrom": {"H244": 0.749}}, {"atom": "H244", "bonds_angstrom": {"H243": 0.749}}, {"atom": "Ge89", "bonds_angstrom": {"O100": 1.724, "O97": 1.963, "Ge83": 2.561, "Ge86": 2.566}, "bond_angles_degrees": [100.8, 101.9, 104.0, 107.8, 114.0, 128.5]}, {"atom": "O97", "bonds_angstrom": {"Ge90": 1.875, "Al237": 1.932, "Ge89": 1.963}, "bond_angles_degrees": [94.3, 130.4, 135.2]}], "end": [{"atom": "H243", "bonds_angstrom": {"Ge89": 1.578}}, {"atom": "H244", "bonds_angstrom": {"O97": 0.988}}, {"atom": "Ge89", "bonds_angstrom": {"H243": 1.578, "O100": 1.749, "Ge83": 2.441, "Ge86": 2.531}, "bond_angles_degrees": [84.2, 93.6, 103.3, 111.9, 117.0, 129.4]}, {"atom": "O97", "bonds_angstrom": {"H244": 0.988, "Al237": 1.754, "Ge90": 1.922}, "bond_angles_degrees": [107.9, 118.9, 127.3]}]}, "near_atoms_in_HSE06_angstrom": {"start": {"H244": [1.94, -0.24, 1.28], "H243": [1.39, -0.61, 0.92], "O97": [-0.4, 1.02, 0.28], "Ge89": [-1.54, -0.5, -0.2], "O100": [-1.73, -1.3, 1.31], "Ge90": [1.0, 1.85, -0.66], "Al237": [-0.27, 2.2, 1.81], "Ge82": [2.55, 0.54, -2.02], "Ge83": [-0.44, -2.14, -1.83], "Ge74": [1.06, -0.87, -3.36], "O103": [1.51, -3.25, 0.72], "Ge86": [-3.32, 0.68, -1.62], "O223": [-2.04, 2.11, 2.23], "H104": [3.97, -0.85, 0.58], "Ge81": [-0.29, 3.37, -2.14], "Al168": [-1.75, -2.53, 2.61], "O146": [0.39, 2.05, 3.46], "O101": [1.48, 2.58, 0.88], "Ge73": [-1.88, 1.91, -3.31], "O208": [2.38, -1.95, 3.19], "Ge93": [4.39, -0.45, -0.81], "O189": [3.7, 0.28, 2.46], "Al169": [2.7, -3.15, 1.94], "O198": [-0.4, 4.13, 2.04], "H102": [-2.39, 4.24, 0.24], "O131": [4.27, 2.17, 0.62], "Al209": [3.16, 3.26, 1.64], "O107": [-4.35, -2.81, 0.62], "O236": [2.27, 3.81, 3.07], "Al147": [3.95, -1.05, 3.47], "Al175": [0.61, 3.96, 3.56]}, "top, those over 0.1 Å from the start": {"H244": [0.0, 0.0, 0.0], "H243": [0.12, -0.68, -0.37], "O97": [0.14, 1.59, 0.57], "Ge89": [-1.89, -1.19, -0.39], "O100": [-1.72, -1.54, 1.27], "Ge90": [1.22, 2.32, -0.64], "Al237": [-0.45, 2.31, 1.99], "Ge82": [2.47, 0.66, -1.96], "Ge83": [-0.5, -2.46, -2.03], "O223": [-2.16, 2.18, 2.35], "H104": [3.87, -0.85, 0.56], "Al168": [-1.67, -2.62, 2.67], "O101": [2.2, 3.49, 0.17], "O131": [4.42, 2.18, 0.68], "Al209": [3.35, 3.42, 1.58], "O107": [-4.3, -2.72, 0.55], "O236": [2.31, 3.76, 2.99]}, "end, those over 0.1 Å from the start": {"H244": [-0.13, 0.7, 0.36], "H243": [-0.55, -0.04, -0.65], "O97": [0.3, 1.53, 0.7], "Ge89": [-1.76, -1.04, -0.46], "O100": [-1.67, -1.46, 1.23], "Ge90": [1.31, 2.31, -0.73], "Al237": [-0.44, 2.35, 2.06], "Ge83": [-0.51, -2.44, -2.02], "Ge86": [-3.4, 0.47, -1.66], "O223": [-2.14, 2.2, 2.33], "H104": [3.81, -0.86, 0.56], "O146": [0.39, 2.13, 3.56], "O101": [2.17, 3.46, 0.21], "O198": [-0.28, 4.16, 2.03], "O131": [4.44, 2.18, 0.67], "Al209": [3.37, 3.41, 1.58], "O236": [2.32, 3.76, 2.99], "Al175": [0.7, 4.02, 3.59]}}, "run_times": ["r²SCAN relaxation in our DFT code (242 atoms): 102 s on 16 vCPUs (AMD EPYC).", "r²SCAN single point with a search for lower states in our DFT code, 4 runs (242 to 244 atoms): 150 to 363 s each on 16 vCPUs (AMD EPYC, Intel Xeon).", "sketches of the reaction's routes from a model of springs: 3 s on 2 vCPUs (AMD EPYC).", "searches for saddles and their ends with a learned potential, and not DFT (244 atoms): 47 s on one shared H100.", "r²SCAN single point in our DFT code, 2 runs (244 atoms): 76 to 83 s each on 16 vCPUs (AMD EPYC, Intel Xeon).", "r²SCAN relaxation of a reaction's end in our DFT code, 4 runs (244 atoms): 166 to 223 s each on 16 vCPUs (AMD EPYC, Intel Xeon).", "r²SCAN elastic band in our DFT code (244 atoms): 1,409 s on 32 vCPUs (Intel Xeon).", "HSE06 relaxation in our DFT code (242 atoms): 231 s on 32 vCPUs (AMD EPYC).", "HSE06 single point with a search for lower states in our DFT code (242 atoms): 51 s on one H100.", "HSE06 relaxation of a reaction's end in our DFT code, 2 runs (244 atoms): 237 to 298 s each on 32 vCPUs (AMD EPYC).", "HSE06 elastic band in our DFT code (244 atoms): 3,565 s on 32 vCPUs (AMD EPYC).", "HSE06 single point with a search for lower states in our DFT code, 3 runs (244 atoms): 877 to 1,470 s each on 32 vCPUs (AMD EPYC, AMD EPYC 9755).", "HISS single point with a search for lower states in our DFT code, 3 runs (244 atoms): 826 to 982 s each on 32 vCPUs (AMD EPYC).", "HISS single point with a search for lower states in our DFT code (242 atoms): 83 s on one H200.", "RPBE single point with a search for lower states in our DFT code, 4 runs (242 to 244 atoms): 134 to 556 s each on 16 vCPUs (AMD EPYC, AMD EPYC 9755, Intel Xeon).", "r²SCAN+rVV10 single point with a search for lower states in our DFT code, 4 runs (242 to 244 atoms): 202 to 527 s each on 16 vCPUs (Intel Xeon).", "r²SCAN displacements of hydrogen in our DFT code, 3 runs (244 atoms): 585 to 1,149 s each on 16 vCPUs (AMD EPYC, Intel Xeon)."]}